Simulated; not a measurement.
{"formula": "ZnSiAsP", "space_group": "I2_12_12_1", "property": "point defect", "of": {"defect": "As on P's site"}, "method": {"name": "DD-RSH-CAM supercell at one k-point, with the atoms held where r²SCAN left them after a search in PBEsol, and corrected for its size", "program": "VASP 6.6.1, with our DFT code for the band gap and the permittivities, and pydefect 0.10.1 for the correction"}, "notes": ["An electron that might trap itself beside it wasn't sought. Only the nearest neighbours are listed, so longer bonds may be left out.", "The remaining notes are on the crystal's structure and ground state.", "The gap in r²SCAN is typically 20 to 30% too narrow, by our tests."], "values": {"host_band_gap_eV": 1.85, "stable_charges": [0], "transition_levels": []}, "structure": {"cell": {"a": 5.471, "b": 5.509, "c": 10.694}, "sites": [["Zn", "4c", 0, 0.25, 0.1175], ["Si", "4c", 0, 0.25, 0.6213], ["As", "4a", 0.26, 0, 0.25], ["P", "4b", 0.25, 0.5197, 0]], "relaxed_in": "r²SCAN", "starting_structure": "a calculated one from the Materials Project"}, "ground_state": {"method": "r²SCAN", "program": "our DFT code", "energy_above_hull_meV_per_atom": 8, "magnetic_order": "none"}, "notes_on_the_results": {"notes": ["Charges from +2 to −2 were calculated, in a supercell of 48 atoms whose images lie 10.2 Å apart. There, at one mean-value k-point, away from Γ, VASP relaxed 16 defect structures with PBEsol, and then, with r²SCAN, the best at each charge that the defect held. A relaxation stops, often at its first step in the second functional, once it is predicted to gain under 4 meV more in the first or 8 meV in the second, and that gain is counted. One that runs out of steps may have up to 50 meV left. The size correction (after Kumagai and Oba) uses a static permittivity of 11.9.", "VASP then ran DD-RSH-CAM on one of the defect's structures and on the perfect cell, with the atoms held. Those are the states that were stable in r²SCAN or might become so, and the hybrid hasn't tested any other charge. The valence-band top is the perfect cell's highest level, moved by r²SCAN's step from its k-point to the true top, and the gap of 1.9 eV is DD-RSH-CAM's by our DFT code. DD-RSH-CAM's share of exact exchange falls from 100% at short range to 10% at long range, which is the inverse of the crystal's electronic permittivity, and is half way between at 0.4 Å.", "The defect is neutral at every Fermi level, with no level found in the gap. No positive state was found to be stable in the gap. No negative state was found to be stable in the gap.", "Counting from the valence-band top, the study from r²SCAN's energies, in HSE06's gap of 1.8 eV, has no level in the gap.", "At a charge of 0, it has 2 Si at 2.35 Å and 2 Zn at 2.45 Å, where P had 2 Si at 2.27 Å and 2 Zn at 2.38 Å."], "on_the_method": {"known_error": "This sort of defect wasn't checked systematically, but donors' levels deeper than 0.1 eV were 0.4 eV from measured ones on average, and anion vacancies' 0.2 eV."}}, "run_times": {"this_property": ["Our DFT code, r²SCAN DFPT permittivity and Born charges with their ground state (8 atoms, 128 k-points, 432-point k-mesh for the density and further k-points of its own for the field's response): 26 s on 16 vCPUs (AMD EPYC).", "Our DFT code, RPA@r²SCAN dielectric matrix at one q-point with its ground state (8 atoms, 4 k-points, 672 empty bands, 150 eV screening cutoff): 10 s on 16 vCPUs (AMD EPYC).", "Our DFT code, DD-RSH-CAM single point (8 atoms, 5×5×5 k-mesh): 56 s on 16 vCPUs (AMD EPYC).", "Our DFT code, DD-RSH-CAM's screened stand-in single point with band energies (8 atoms, 5×5×5 k-mesh, bands at 3 k-points): 1.7 min on 16 vCPUs (AMD EPYC).", "Our DFT code, r²SCAN single point (8 atoms, 72 k-points): 11 s on 4 vCPUs (Intel Xeon Platinum 8259CL).", "Our DFT code, HSE06 single point with band energies (8 atoms, 5×5×5 k-mesh, bands at 3 k-points): 69 s on 16 vCPUs (AMD EPYC).", "Our DFT code, r²SCAN single point with band energies (8 atoms, 128 k-points, bands at 4 k-points): 10 s on 4 vCPUs (AMD EPYC).", "Our DFT code, r²SCAN DFPT Γ-point phonons, permittivity and Born charges with their ground state (8 atoms, 128 k-points, 432-point k-mesh for the density and further k-points of its own for the field's response): 43 s on 16 vCPUs (AMD EPYC).", "pydefect, finite-size charge corrections, 14 runs: 2 to 3 s each on 4 vCPUs, summing to 29 s.", "Its runs, timed or not, include those on the perfect crystal, and the semilocal search for the defect's structures."]}}